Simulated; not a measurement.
{"formula": "PbBOF3", "space_group": "P2_1/c", "property": "band gap", "method": {"name": "HSE06, without phonons or spin–orbit coupling, but for the values that name the coupling", "program": "dft", "known_error": "In our tests on ten halides of Tl or Pb, HSE06 without spin–orbit coupling missed the measured gap by 0.3 eV on average, either way."}, "notes": ["HSE06's band edges were sought on its k-mesh, at points where the ground state's bands lie at or near their edges, and where its own levels pointed to a narrower gap. So a place that symmetry doesn't fix is usually taken from those bands, and is only rough.", "The change that spin–orbit coupling makes to the gap is from HSE06 made self-consistent with it.", "In our tests on five halides of Tl or Pb, HSE06's gap with the coupling was 0.4 to 1.0 eV narrower than the measured one.", "Coordinates of k are in the reciprocal axes of the conventional cell."], "structure": {"cell": {"a": 4.435, "b": 14.472, "c": 4.359, "beta": 91.77}, "sites": [["Pb", "4e", 0.2063, 0.0913, 0.2546], ["B", "4e", 0.2902, 0.708, 0.6833], ["O", "4e", 0.2045, 0.7151, 0.3661], ["F", "4e", 0.1688, 0.6222, 0.791], ["F", "4e", 0.2497, 0.5034, 0.2719], ["F", "4e", 0.3856, 0.1947, 0.7809]], "relaxed_in": "r²SCAN+rVV10", "starting_structure": "a guess, made by putting other elements into another crystal's structure, and relaxing or resizing it with learned potentials"}, "values": {"band_gap_eV": 6.34, "gap_type": "indirect", "valence_top_at": "near k = (0.33, 0, 0.28)", "conduction_bottom_at": "Γ", "least_direct_gap_eV": 6.67, "least_direct_gap_at": "Γ", "band_gap_with_spin_orbit_eV": 5.86, "least_direct_gap_with_spin_orbit_eV": 6.1}, "ground_state": {"method": "r²SCAN+rVV10", "program": "dft", "energy_above_hull_meV_per_atom": 0, "band_gap_eV": 5.34, "band_gap_with_spin_orbit_eV": 4.85, "magnetic_order": "none"}, "run_times": {"this_property": ["HSE06 single point with band energies, 2 runs (24 atoms): 20 s (16 k-points, bands at 2 k-points) and 39 s (18 k-points, bands at 9 k-points) on 16 vCPUs (Intel Xeon).", "HSE06+SOC single point with band energies (24 atoms, 16 k-points, bands at 2 k-points): 2.4 min on 32 vCPUs (Intel Xeon).", "Together these used 91 vCPU-minutes."]}}